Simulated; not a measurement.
{"subject": "a clean grain boundary", "material": "Cu (fcc)", "boundary": "Σ51 (551)[1-10] symmetric tilt boundary", "method": "Plane-wave PAW DFT in our DFT code, at 0 K, without vibrations or spin–orbit coupling. The cell is a periodic bicrystal of 48 atoms, with two equivalent boundaries about 12 Å apart. r²SCAN relaxed its atoms (to 0.01 eV/Å, from a shaken start in place of the program's test for saddles) and its third vector, with the other two held at r²SCAN's bulk lattice. The boundary's energy is the bicrystal's excess over the perfect crystal, on the same k-points in the plane. The work of separation is the energy to part one boundary into two faces in the same repeat, so it has no plastic work and no larger reconstruction. The faces are as the cut leaves them, and may keep part of the boundary. r²SCAN relaxed the faces on a coarser mesh, and their energy is on the bicrystal's. The values in PBEsol and RPBE are single points on r²SCAN's structures, scaled evenly to each method's own bulk volume. The bicrystal's mesh has 144 k-points, a Gaussian smearing of 0.15 eV is extrapolated to none, and the smooth cutoff's middle is 450 eV in r²SCAN, 450 eV in PBEsol and 450 eV in RPBE. The search for lower electronic states was on for these energies.", "search": "Potentials only proposed the structures. 1,598 trials, many with annealing, varied the grains' slide and the boundary's number of atoms, in repeats of up to 2 coincidence cells. Most ran on the learned potential NEP89, and the learned potential PET-MAD ranked the best. The first two searches, which were independent, ended on the same energy. r²SCAN relaxed 6 candidates, and this is the lowest that ended soundly, or the simplest within 0.003 J/m² plus 0.7% of it. The cut is the weakest that the potential found among 30 flat and wavy ones, with the two weakest compared in r²SCAN.", "lab_check": "This sort missed its lab check, of clean boundaries in metals. The median of three of our higher-energy boundaries stood for a polycrystal. The energies were measured hot, and ours are at 0 K. Works of separation are unchecked.", "our_tests": "These are of samples from all our crystals. Of 62 boundaries searched again, about three times as long and from other seeds, 4 fell by 3 to 5% in energy and no other by over 1%. In 30, grains 1.7 times as thick changed the energy by 1.3% on average (at most 6.5%), and the excess volume by 0.03 Å (10% of its mean). Relaxing 13 again, with no symmetry and the program's own tolerances and test for saddles, left 12 within 0.5%, while one grain of the other transformed. On six, VASP's r²SCAN was within 3% of our DFT code's in the work of separation, and in the energy within 4%, or 0.003 J/m² for a twin of 0.02.", "geometry": {"relation": "The upper grain is the lower one turned by 180° about the boundary's normal.", "disorientation_deg": 16.1, "lower_grain's_directions": {"x": "[1-10]", "y": "[1 1 -10]"}, "r²SCAN_lattice_constants_A": [3.576, 3.576, 3.576], "in_series": ["symmetric tilt about [1-10], at 163.9° (the tilt angle, which is 0° on (001))"]}, "boundary_energy_J_m2": {"r²SCAN": 0.791, "PBEsol": 0.832, "RPBE": 0.646}, "work_of_separation_J_m2": {"r²SCAN": 2.86, "PBEsol": 3.01, "RPBE": 1.99}, "agreement": "The methods agree on the sign of the boundary's energy, and span 24% of r²SCAN's value. The methods agree on the sign of the work of separation, and span 36% of r²SCAN's value.", "r²SCAN_form": {"about": "A bond joins atoms within 3.05 Å. An atom is disturbed if its nearest shells, of twelve or more atoms, lie, as a root mean square, over a tenth of the shortest bond from their places in either grain. A hole's radius is the distance from its middle to the nearest nucleus. Counts are for one boundary.", "excess_volume_A3_per_A2": 0.26, "repeat_in_coincidence_cells": 1, "repeat's_area_A2": 22.8, "the_boundary's_plane_is": "a mirror", "disturbed_atoms_per_nm2": 26.3, "net_bonds_missing_per_nm2": 13.1, "bonds_cut_in_separation_per_nm2": 52.6, "shortest_distances_A": {"bicrystal": {"Cu–Cu": 2.28}, "bulk": {"Cu–Cu": 2.53}}, "roomiest_hole's_radius_A": {"bicrystal": 2.0, "bulk": 1.79}}, "r²SCAN_sites": {"about": "The 8 most disturbed of the boundary's unlike sites, and then the bulk's.", "columns": ["element", "height_over_the_boundary_A", "in_each_repeat", "bonds", "shortest_bond_A", "mean_bond_A", "voronoi_volume_A3", "bader_charge_e"], "rows": [["Cu", 1.14, 2, 10, 2.28, 2.47, 11.7, -0.03], ["Cu", 0.0, 1, 12, 2.53, 2.63, 12.9, 0.01], ["Cu", 1.73, 2, 11, 2.46, 2.56, 12.7, 0.01], ["Cu", 0.0, 1, 12, 2.46, 2.52, 11.3, -0.01], ["Cu", 1.27, 2, 12, 2.49, 2.56, 11.8, 0.01], ["Cu", 2.46, 2, 12, 2.46, 2.53, 11.5, 0.01], ["Cu", 3.46, 2, 12, 2.34, 2.55, 11.6, 0.01], ["Cu", 2.8, 2, 12, 2.48, 2.54, 11.5, -0.01], ["Cu", "bulk", null, 12, 2.53, 2.53, 11.4, 0.0]]}, "r²SCAN_other_forms": [{"repeat_in_coincidence_cells": 1, "boundary_energy_J_m2": 0.861, "excess_volume_A3_per_A2": 0.23}, {"repeat_in_coincidence_cells": 2, "boundary_energy_J_m2": 0.863, "excess_volume_A3_per_A2": 0.25}], "r²SCAN_structure": {"about": "The relaxed bicrystal, in Cartesian Å. One boundary lies at z = 12.28, and the other at about 0.", "cell": [[2.528, 0.0, 0.0], [1.264, 9.028, 0.0], [0.0, 0.0, 24.561]], "atoms": ["Cu 2.53 4.57 0.00", "Cu 2.53 8.23 0.00", "Cu 2.53 1.08 1.14", "Cu 1.26 6.46 1.27", "Cu 1.26 3.11 1.73", "Cu 2.53 8.42 2.46", "Cu 2.53 4.95 2.80", "Cu 2.53 1.46 3.46", "Cu 1.26 6.84 3.88", "Cu 1.26 3.40 4.35", "Cu 2.53 8.83 4.90", "Cu 2.53 5.30 5.39", "Cu 2.53 1.80 5.90", "Cu 1.26 7.23 6.38", "Cu 1.26 3.73 6.89", "Cu 1.26 0.19 7.38", "Cu 2.53 5.63 7.93", "Cu 2.53 2.18 8.40", "Cu 1.26 7.57 8.82", "Cu 1.26 4.07 9.48", "Cu 1.26 0.61 9.82", "Cu 2.53 5.91 10.55", "Cu 2.53 2.57 11.01", "Cu 1.26 7.95 11.14", "Cu 1.26 4.45 12.28", "Cu 1.26 0.79 12.28", "Cu 1.26 7.95 13.42", "Cu 2.53 2.57 13.55", "Cu 2.53 5.91 14.01", "Cu 1.26 0.61 14.74", "Cu 1.26 4.07 15.08", "Cu 1.26 7.57 15.74", "Cu 2.53 2.18 16.16", "Cu 2.53 5.63 16.63", "Cu 1.26 0.19 17.18", "Cu 1.26 3.73 17.67", "Cu 1.26 7.23 18.18", "Cu 2.53 1.80 18.66", "Cu 2.53 5.30 19.18", "Cu 2.53 8.83 19.66", "Cu 1.26 3.40 20.21", "Cu 1.26 6.84 20.68", "Cu 2.53 1.46 21.11", "Cu 2.53 4.95 21.76", "Cu 2.53 8.42 22.10", "Cu 1.26 3.11 22.83", "Cu 1.26 6.46 23.29", "Cu 2.53 1.08 23.42"]}, "run_times": ["search for the boundary's low forms, on the learned potential NEP89 (in LAMMPS) and the learned potential PET-MAD, 2 runs: 286 to 378 s each on 16 vCPUs (AMD EPYC, Intel Xeon).", "r²SCAN relaxation of the bulk, in our DFT code (1 atoms): 13 s on 16 vCPUs (AMD EPYC).", "r²SCAN relaxation of one form of the boundary, with single points of it and of the perfect crystal, in our DFT code, 6 runs (46 to 98 atoms): 88 to 197 s each on 16 vCPUs (AMD EPYC).", "r²SCAN single points of the bicrystal and the perfect crystal, in our DFT code, 3 runs (24 to 98 atoms): 522 to 1,116 s each on 16 vCPUs (AMD EPYC).", "search for the weakest cut, on the learned potential PET-MAD (48 atoms): 61 s on 16 vCPUs (AMD EPYC).", "r²SCAN relaxation and single point of the cleaved cell, in our DFT code, 2 runs (48 atoms): 431 to 469 s each on 16 vCPUs (AMD EPYC).", "PBEsol relaxation of the bulk, in our DFT code (1 atoms): 12 s on 16 vCPUs (AMD EPYC).", "PBEsol single points of the bicrystal and the perfect crystal, in our DFT code (48 atoms): 188 s on 16 vCPUs (AMD EPYC).", "PBEsol single point of the cleaved cell, in our DFT code (48 atoms): 255 s on 16 vCPUs (AMD EPYC).", "RPBE relaxation of the bulk, in our DFT code (1 atoms): 13 s on 16 vCPUs (AMD EPYC).", "RPBE single points of the bicrystal and the perfect crystal, in our DFT code (48 atoms): 193 s on 16 vCPUs (AMD EPYC).", "RPBE single point of the cleaved cell, in our DFT code (48 atoms): 186 s on 16 vCPUs (AMD EPYC)."]}